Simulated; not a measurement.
{"formula": "Ca2PdGa10", "space_group": "I4/mmm", "property": "orbital make-up of the electronic states", "method": {"name": "r²SCAN, with Löwdin's projections of the states", "program": "our DFT code", "known_error": "In our tests on 61 crystals, our DFT code and VASP agreed within 0.05 eV on a centre and 1 point on a share nine times in ten, but another choice of orbitals often changes a share by 10 to 60% of itself, and typically moves a centre by 0.1 eV, or by 0.3 for an early metal's d and 0.7 for a metal's p."}, "notes": ["Our DFT code projects the states on free atoms' orbitals, made orthogonal by Löwdin's method, and our own script averages over energy, so counts and shares are approximate.", "A shell's centre is the mean energy of the middle 80% of its filled states, over all its element's atoms, and its marks are the means around their 10% and 90% points. Its count includes its share of the bonds, so a formally empty shell has one too.", "Energies are from the Fermi level, and states are counted down to −12 eV, or −17 for Ga 4s and Ga 4p. A shell may have gaps between its marks, so its centre is a mean and needn't be a level. Weight in a distant band can pull a mark far out, and the centre too.", "Densities of states are of both spins, and are converged to about 5%, except beside narrow peaks and in dips. Those at the Fermi level are averaged over about 0.1 eV, so beside a steep edge they take in its tail.", "The rest of the states lies in shells that aren't named, such as most elements' outer s, or in no orbital, as between the atoms. Most metals' empty p shells aren't projected on, so their neighbours' counts and shares take in part of that weight.", "The empty d shell of Ca is projected on for the shares, and not for the counts.", "The d shell of Ca is wide enough to take in part of the neighbours' states, so its weight at the Fermi level can be too high."], "structure": {"cell": {"a": 4.286, "c": 27.15}, "sites": [["Ca", "4e", 0, 0, 0.1443], ["Pd", "2a", 0, 0, 0], ["Ga", "4d", 0, 0.5, 0.25], ["Ga", "4e", 0, 0, 0.3042], ["Ga", "4e", 0, 0, 0.3941], ["Ga", "8g", 0, 0.5, 0.0517]], "relaxed_in": "r²SCAN", "starting_structure": "a calculated one, made by putting other elements into a structure from the Materials Project or the Crystallography Open Database and relaxing it with the learned potential PET-OMat"}, "values": {"filled_shells": {"Pd 4d": {"electrons_per_atom": 9.2, "centre_eV": -4.06, "lower_mark_eV": -5.7, "upper_mark_eV": -2.4}, "Ga 4s": {"electrons_per_atom": 1.1, "centre_eV": -6.78, "lower_mark_eV": -10.2, "upper_mark_eV": -2.2}, "Ga 4p": {"electrons_per_atom": 2.2, "centre_eV": -3.64, "lower_mark_eV": -8.5, "upper_mark_eV": -0.8}}, "states_at_the_fermi_level_per_eV_per_atom": 0.27, "mean_states_per_eV_per_atom_in_ranges_from_the_fermi_level": {"−1.5 to 0 eV": 0.32, "−0.3 to 0 eV": 0.27, "0 to 0.3 eV": 0.23, "0 to 1.5 eV": 0.29}, "shares_at_the_fermi_level_percent": {"Ga 4p": 65, "Ga 4s": 16, "Ca 3d": 13, "Pd 4d": 3, "the rest": 4}, "states_at_the_fermi_level_per_eV_per_atom_of_its_element": {"Ca 3d": 0.22, "Pd 4d": 0.09, "Ga 4s": 0.054, "Ga 4p": 0.23}}, "ground_state": {"method": "r²SCAN", "program": "our DFT code", "energy_above_hull_meV_per_atom": 0, "magnetic_order": "none"}, "notes_on_the_results": {"notes": ["Within 1.5 eV of the Fermi level the density of states, per eV and atom and averaged over about 0.1 eV, is highest (0.53) at the upper end of that range. Within 1.5 eV of the Fermi level it is lowest (0.19) at +0.60 eV."]}, "run_times": {"this_property": ["Our DFT code, r²SCAN single point with density of states, 2 runs (13 atoms, 9×9×9 k-mesh, 16×16×16 k-mesh for the density of states): 39 to 48 s each on 16 vCPUs (AMD EPYC).", "Of these, the runs added for the analysis of the shells (methods run: r²SCAN) used 13 vCPU-minutes.", "Of these, the runs added for the analysis of the Fermi level (methods run: r²SCAN) used 10 vCPU-minutes.", "A calculation may also rest on runs that weren't added for it."]}}